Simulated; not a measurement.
{"formula": "YVO4", "space_group": "I4_1/amd", "property": "the band gap in LAK, TASK, mTASK or HLE17, semilocal stand-ins for a hybrid", "method": {"name": "a meta-GGA made for gaps, starting from the crystal as relaxed in r²SCAN", "program": "VASP 6.6.1", "settings": {"functional": "LAK"}, "run_in": "LAK", "in_general": "Each meta-GGA is self-consistent on the ground state's structure and magnetic order, without spin–orbit coupling. In our tests against measured gaps, mean errors for s–p semiconductors and wide-gap insulators were: TASK +0.1 and −0.5 eV, mTASK +0.4 and +0.5, LAK −0.2 and −2.4, HLE17 −0.3 and −1.7, and r²SCAN −0.6 and −2.5. All were low for oxides with empty d shells, and TASK averaged −0.7 in oxides and fluorides. VASP gives the levels, and our own scripts find the band edges. Any check in GPAW calls Libxc through a wrapper of our own for LAK and HLE17, and makes some of its PAW files afresh."}, "values": {"band_gap_in_LAK_in_eV": 3.45, "excess_of_the_least_direct_gap_over_the_band_gap_in_LAK_in_eV": 0}, "structure": {"origin_choice": 2, "cell": {"a": 7.129, "c": 6.284}, "sites": [["Y", "4a", 0, 0.75, 0.125], ["V", "4b", 0, 0.25, 0.375], ["O", "16h", 0, 0.066, 0.2014]], "relaxed_in": "r²SCAN", "starting_structure": "a measured one from the Crystallography Open Database"}, "notes_on_the_results": {"notes": ["Band gap in LAK, by VASP, on the structure that r²SCAN gave: 3.45 eV, direct, at Γ.", "Band gap in r²SCAN itself, by our DFT code in the ground state: 3.34 eV, direct, at Γ."]}, "run_times": {"this_calculation": ["VASP, LAK ground state and band-edge search (12 atoms, 4×4×4 k-mesh): 2.8 min on 16 vCPUs (Intel Xeon)."]}}